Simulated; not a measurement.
{"formula": "Y2MoO3(SeO3)3", "space_group": "P-1", "property": "band gap under pressure", "method": {"name": "r²SCAN, from cells of slightly less and more volume with the shape and atoms relaxed, at 0 K", "program": "dft", "known_error": "In our tests of r²SCAN on nine mostly stiff crystals without moments, the gap's dE/d ln V was on average 1.0 eV from the measured one and its dE/dP 7 meV per GPa, though a soft crystal's error per GPa can be many times that."}, "notes": ["The remaining notes are on the crystal's structure and ground state.", "In a wide-gap oxide of Ti, V, Nb, Ta, Mo or W, the gap in r²SCAN is typically 0 to 15% below the measured edge of absorption, by our tests."], "caution": "Some of these results are doubtful; see the notes after them.", "values": {"gap_slope_with_pressure_meV_per_GPa": -1.6, "gap_slope_with_log_volume_eV": 0.13, "least_direct_gap_slope_with_log_volume_eV": -0.22, "hydrostatic_bulk_modulus_GPa": 80.8}, "structure": {"cell": {"a": 6.513, "b": 7.086, "c": 10.783, "alpha": 84.84, "beta": 73.19, "gamma": 86.46}, "sites": [["Y", "2i", 0.2027, 0.1825, 0.1686], ["Y", "2i", 0.2676, 0.3608, 0.4909], ["Mo", "2i", 0.2782, 0.1077, 0.7946], ["Se", "2i", 0.2026, 0.6604, 0.2167], ["Se", "2i", 0.2123, 0.8599, 0.5064], ["Se", "2i", 0.3424, 0.6368, 0.8578], ["O", "2i", 0.0402, 0.1916, 0.393], ["O", "2i", 0.0593, 0.8723, 0.1959], ["O", "2i", 0.0816, 0.6001, 0.3816], ["O", "2i", 0.1, 0.4996, 0.149], ["O", "2i", 0.1775, 0.8287, 0.8208], ["O", "2i", 0.2133, 0.1665, 0.9549], ["O", "2i", 0.2817, 0.0381, 0.5831], ["O", "2i", 0.3062, 0.3255, 0.7011], ["O", "2i", 0.3585, 0.662, 0.5403], ["O", "2i", 0.4269, 0.3453, 0.2706], ["O", "2i", 0.4499, 0.7282, 0.9617], ["O", "2i", 0.4533, 0.9752, 0.2323]], "relaxed_in": "r²SCAN", "starting_structure": "a measured one from the Crystallography Open Database"}, "ground_state": {"method": "r²SCAN", "program": "dft", "energy_above_hull_meV_per_atom": 0, "band_gap_eV": 3.22, "magnetic_order": "none"}, "notes_on_the_results": {"notes": ["With 2% less and more volume (steps of 0.02 in ln V), and the shape and atoms relaxed, the pressure changes by +1.72 and −1.51 GPa, which is a bulk modulus of 80.8 GPa. Each 1% of volume changes a by 0.33%, b by 0.30% and c by 0.34%, and the angles too.", "The r²SCAN gap changes by −5 meV when squeezed and by 0 meV when stretched, so dE/d ln V is 0.13 eV and dE/dP is −1.6 meV per GPa. The two sides differ, so that slope is rough.", "The least direct gap changes by +2 meV when squeezed and by −7 meV when stretched, so its dE/d ln V is −0.22 eV and its dE/dP is 2.7 meV per GPa. The two sides differ, so that slope is rough.", "A slope of under 1 eV in the volume is within the method's error, so even its sign is unsure."]}, "run_times": {"this_property": ["r²SCAN relaxation in a fixed cell, 9 runs (36 atoms, 90 k-points): from 56 s (3 steps) to 1.9 min (7 steps) on 16 vCPUs (AMD EPYC), summing to 13 min.", "r²SCAN single point with band energies, 3 runs (36 atoms, 24 k-points): from 23 s (bands at 44 k-points) to 42 s (bands at 52 k-points) on 16 vCPUs (AMD EPYC), summing to 95 s.", "Together these used 3.9 vCPU-hours."]}}